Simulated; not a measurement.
{"material": "HfO2 with La on 12.5% of the cation sites and compensating vacancies on 3.12% of the O sites, with the dopants in quasi-random arrangement 2, stress-free", "wanted": "its permittivity, stiffness and piezoelectric constants", "series": ["HfO2 with 4 La on cation sites and 2 anion vacancies, in a cell of 32 formula units, stress-free: the dopants' arrangement changes", "HfO2 with 4 X on cation sites and 2 anion vacancies, in a cell of 32 formula units, with the dopants in quasi-random arrangement 2, stress-free: the element X changes", "HfO2 with 2n La on cation sites and n anion vacancies, in a cell of 32 formula units, with the dopants in quasi-random arrangement 2, stress-free: the number n changes"], "method": "Plane-wave PAW DFT in our DFT code, at 0 K, in a neutral periodic cell of 32 formula units, Hf28La4O62, with a smooth cutoff centred at 570 eV (510 in HSE06). Structures were searched with the learned potential PET-MAD, and relaxed on the forces of r²SCAN+rVV10. The cations are in one fixed quasi-random arrangement. Vacancies and guest anions are on the lowest sites that a search of each stress-free phase found. The search for the tetragonal phase leans against forms in which Hf and Zr lose their eighth bond, so such a form can lie lower. The cell's edges are relaxed and its angles held, but for the monoclinic one. Values in r²SCAN, PBEsol, LDA and HSE06 are each relaxed again in that functional, on its own lattice. Gaps are between the last filled and the first empty level on four k-points that include Γ, after a search for lower electronic states. Optical permittivities and Born charges are by perturbation theory, on k-points that our DFT code refines. The ions' harmonic response, the stiffness and the Berry phases are by finite differences on the k-point (¼, ¼, ¼), and in HSE06 on those four points.", "definitions": "Permittivities are relative and at fixed strain, stiffnesses are at fixed field, and piezoelectric constants are the proper ones. All are those of one domain, with no part from moving walls, hopping defects or a change of phase. Axes 1, 2 and 3 are x, y and z, which lie along or near each cell's a, b and c. In the polar phase a is the long axis, and c points along the polarisation as counted from the fluorite structure. The tetragonal phase has a cell like the fluorite's, and its fourfold axis is that of its largest shift, which is usually a. d33f is along c, with the plane across it clamped. A mean is a third of the trace. The effective polar frequency is that at which one vibration with all the Born charges' strength would give the ions' part of the permittivity. The shifts are means along axis 3, for a field or a strain along it, and linearity is tested only there. Coordinations are Hoppe's effective ones.", "known_errors": ["Mean errors of r²SCAN+rVV10 against measurements at room temperature, with marks that were set beforehand: monoclinic and polar fluorites' static permittivity, 17% on 4 values (mark 25%); bulk yttria-stabilised zirconia's static permittivity, 21% on 4 values (mark 20%) and 44% on 1 change with doping, which misses; doped tetragonal and cubic films' static permittivity, 41% on 6 values (mark 25%), which misses; yttria-stabilised zirconia's optical permittivity, 9% on 1 value (mark 10%).", "For HfO2 and its alloys alone, the sizes were off by these amounts: static permittivity −31 to +145% (8 values).", "For ZrO2 and its alloys alone, the sizes were off by these amounts: static permittivity −11 to +27% (6 values); optical permittivity +9% (1 value).", "Laboratories differ by up to about half on these permittivities. Stiffnesses, piezoelectric constants, strained films and uncompensated vacancies weren't checked against measurements.", "Against denser k-meshes, in one or two doped cells, the semilocal permittivities, stiffnesses and e33 moved by 0.2% at most, and the shears' e by under 2%, but the one k-point splits tetragonal HfO2's two equal principal values by up to 6%.", "In 16 polar cells VASP, along our DFT code's patterns of shifts, differed on average by 2.9% in the ions' part of ε33, 3.7% in e33 and 0.6% in C33.", "In 3 doped hafnias, the standard deviation between two or three quasi-random arrangements was 0 to 2% in the monoclinic phase's mean static permittivity, 1 to 5% in the polar one's, 18 to 39% in the tetragonal one's and 7 to 43% in e33.", "In 5 doped zirconias, the standard deviation between two or three quasi-random arrangements was 0 to 1% in the monoclinic phase's mean static permittivity, 1 to 10% in the polar one's, 2 to 7% in the tetragonal one's and 3 to 32% in e33."], "doubts": ["Some of these results are doubtful; see the notes after them."], "phases": {"polar orthorhombic (Pca2₁)": {"mean_static_permittivity": {"r²SCAN+rVV10": 32.9, "r²SCAN": 29.3, "PBEsol": 28.3, "LDA": 26.8, "HSE06": 26.6}, "static_permittivity_11_22_33": {"r²SCAN+rVV10": [21.4, 31.7, 45.7], "r²SCAN": [21.6, 29.3, 37.0], "PBEsol": [22.1, 28.7, 34.0], "LDA": [21.0, 26.8, 32.6], "HSE06": [20.6, 26.7, 32.6]}, "mean_optical_permittivity": {"r²SCAN+rVV10": 4.64, "r²SCAN": 4.61, "PBEsol": 5.03, "LDA": 5.05, "HSE06": 4.32}, "e33_C_per_m2": {"r²SCAN+rVV10": -3.46, "r²SCAN": -1.74, "PBEsol": -1.06, "LDA": -0.97, "HSE06": -0.97}, "e31_C_per_m2": {"r²SCAN+rVV10": 0.41, "r²SCAN": -0.78, "PBEsol": -0.32, "LDA": 0.33, "HSE06": -1.06}, "e32_C_per_m2": {"r²SCAN+rVV10": -1.31, "r²SCAN": -1.12, "PBEsol": -0.85, "LDA": -0.64, "HSE06": -0.96}, "e15_C_per_m2": {"r²SCAN+rVV10": 0.11, "r²SCAN": 0.02, "PBEsol": 0.09, "LDA": 0.18, "HSE06": -0.01}, "e24_C_per_m2": {"r²SCAN+rVV10": 1.8, "r²SCAN": 1.25, "PBEsol": 1.03, "LDA": 1.01, "HSE06": 0.91}, "d33_pm_per_V": {"r²SCAN+rVV10": -17.6, "r²SCAN": -4.5, "PBEsol": -2.5, "LDA": -2.9, "HSE06": -1.4}, "d31_pm_per_V": {"r²SCAN+rVV10": 12.0, "r²SCAN": 0.0, "PBEsol": 0.8, "LDA": 3.0, "HSE06": -2.5}, "d32_pm_per_V": {"r²SCAN+rVV10": -2.9, "r²SCAN": -1.7, "PBEsol": -1.8, "LDA": -1.7, "HSE06": -1.3}, "d15_pm_per_V": {"r²SCAN+rVV10": 2.2, "r²SCAN": 0.5, "PBEsol": 1.8, "LDA": 3.0, "HSE06": 0.1}, "d24_pm_per_V": {"r²SCAN+rVV10": 38.9, "r²SCAN": 20.0, "PBEsol": 15.9, "LDA": 14.3, "HSE06": 13.4}, "d33f_pm_per_V": {"r²SCAN+rVV10": -12.7, "r²SCAN": -5.17, "PBEsol": -2.98, "LDA": -2.56, "HSE06": -2.64}, "C11_C22_C33_GPa": {"r²SCAN+rVV10": [327, 368, 325], "r²SCAN": [311, 362, 350], "PBEsol": [315, 357, 352], "LDA": [340, 383, 377], "HSE06": [303, 369, 367]}, "C23_C13_C12_GPa": {"r²SCAN+rVV10": [128, 140, 143], "r²SCAN": [126, 115, 127], "PBEsol": [130, 120, 132], "LDA": [145, 139, 149], "HSE06": [126, 103, 119]}, "C44_C55_C66_GPa": {"r²SCAN+rVV10": [61, 65, 91], "r²SCAN": [68, 59, 86], "PBEsol": [68, 58, 86], "LDA": [73, 64, 94], "HSE06": [73, 55, 84]}, "Hill_bulk_and_shear_moduli_GPa": {"r²SCAN+rVV10": [204, 80], "r²SCAN": [195, 83], "PBEsol": [199, 82], "LDA": [218, 88], "HSE06": [192, 85]}, "gap_eV": {"r²SCAN+rVV10": 4.34, "r²SCAN": 4.4, "PBEsol": 3.85, "LDA": 3.81, "HSE06": 5.54}, "lattice_constants_A": {"r²SCAN+rVV10": [5.284, 5.119, 5.14], "r²SCAN": [5.302, 5.132, 5.156], "PBEsol": [5.274, 5.116, 5.139], "LDA": [5.222, 5.076, 5.097], "HSE06": [5.298, 5.134, 5.157]}, "what_explains_them_in_r²SCAN+rVV10": {"volume_per_cation_site_A3": 34.76, "density_g_per_cm3": 9.771, "by_element": {"La": {"coordination": 7.1, "bond_A": 2.422, "bader_charge_e": 2.15, "mean_born_charge_e": 4.26, "shift_against_O_pm_per_MV_per_cm": 2.47, "shift_against_O_pm_per_percent_of_strain": -4.08}, "Hf": {"coordination": 6.4, "bond_A": 2.123, "bader_charge_e": 2.72, "mean_born_charge_e": 5.16, "shift_against_O_pm_per_MV_per_cm": 1.53, "shift_against_O_pm_per_percent_of_strain": -1.62}, "O": {"coordination": 3.2, "bond_A": 2.138, "bader_charge_e": -1.37, "mean_born_charge_e": -2.61}}, "largest_shear_stress_that_the_held_shape_leaves_GPa": 1.5, "anions'_mean_polar_shift_A": 0.221, "vacancies'_and_guest_anions'_sites": [{"what": "anion vacancy", "bonded_sites": ["Hf", "Hf", "Hf", "Hf"], "nearest_dopant_A": 4.2, "nearest_vacancy_A": 4.2}, {"what": "anion vacancy", "bonded_sites": ["Hf", "Hf", "Hf"], "nearest_dopant_A": 4.3, "nearest_vacancy_A": 4.2}], "effective_polar_frequency_per_cm": 227, "ions'_part_of_the_permittivity_33": {"linear": 41.1, "between fields of ±1 MV/cm": 34.7}, "with_the_ions_clamped": {"e33_C_per_m2": 0.49, "C33_GPa": 420}, "ions'_part_of_e33_C_per_m2": {"linear": -3.96, "between strains of ±0.5%": -3.38}}}, "tetragonal (P4₂/nmc)": {"mean_static_permittivity": {"r²SCAN+rVV10": 30.3, "r²SCAN": 30.4, "PBEsol": 32.5, "LDA": 28.1, "HSE06": 28.7}, "static_permittivity's_principal_values": {"r²SCAN+rVV10": [22.0, 27.5, 41.5], "r²SCAN": [22.2, 29.5, 39.7], "PBEsol": [23.6, 29.5, 44.3], "LDA": [22.4, 27.4, 34.6], "HSE06": [21.5, 28.3, 36.5]}, "mean_optical_permittivity": {"r²SCAN+rVV10": 4.67, "r²SCAN": 4.64, "PBEsol": 5.06, "LDA": 5.09, "HSE06": 4.35}, "Hill_bulk_and_shear_moduli_GPa": {"r²SCAN+rVV10": [199, 74]}, "gap_eV": {"r²SCAN+rVV10": 4.7, "r²SCAN": 4.71, "PBEsol": 4.17, "LDA": 4.11, "HSE06": 5.89}, "lattice_constants_A": {"r²SCAN+rVV10": [5.137, 5.207, 5.134], "r²SCAN": [5.151, 5.228, 5.148], "PBEsol": [5.133, 5.199, 5.13], "LDA": [5.092, 5.148, 5.086], "HSE06": [5.151, 5.222, 5.147]}, "share_of_Hf_and_Zr_with_eight_bonds_of_those_that_vacancies_allow": {"r²SCAN+rVV10": 0.19, "r²SCAN": 0.19, "PBEsol": 0.24, "LDA": 0.29, "HSE06": 0.24}, "what_explains_them_in_r²SCAN+rVV10": {"volume_per_cation_site_A3": 34.34, "density_g_per_cm3": 9.891, "by_element": {"La": {"coordination": 7.7, "bond_A": 2.465, "bader_charge_e": 2.16, "mean_born_charge_e": 4.2, "shift_against_O_pm_per_MV_per_cm": 0.95}, "Hf": {"coordination": 6.5, "bond_A": 2.131, "bader_charge_e": 2.73, "mean_born_charge_e": 5.2, "shift_against_O_pm_per_MV_per_cm": 1.04}, "O": {"coordination": 3.3, "bond_A": 2.149, "bader_charge_e": -1.37, "mean_born_charge_e": -2.62}}, "largest_shear_stress_that_the_held_shape_leaves_GPa": 0.6, "anions'_mean_tetragonal_shift_along_a_b_c_A": [0.01, 0.2, 0.02], "vacancies'_and_guest_anions'_sites": [{"what": "anion vacancy", "bonded_sites": ["Hf", "Hf", "Hf", "Hf"], "nearest_dopant_A": 4.1, "nearest_vacancy_A": 7.3}, {"what": "anion vacancy", "bonded_sites": ["Hf", "Hf", "Hf", "Hf"], "nearest_dopant_A": 4.1, "nearest_vacancy_A": 7.3}], "effective_polar_frequency_per_cm": 240, "ions'_part_of_the_permittivity_33": {"linear": 24.8, "between fields of ±1 MV/cm": 24.8}}}, "monoclinic (P2₁/c)": {"mean_static_permittivity": {"r²SCAN+rVV10": 20.6, "r²SCAN": 21.4, "PBEsol": 21.4, "LDA": 20.5, "HSE06": 19.8}, "static_permittivity's_principal_values": {"r²SCAN+rVV10": [17.5, 20.0, 24.3], "r²SCAN": [18.1, 20.5, 25.8], "PBEsol": [18.2, 20.6, 25.5], "LDA": [17.5, 19.7, 24.4], "HSE06": [16.8, 19.5, 23.2]}, "mean_optical_permittivity": {"r²SCAN+rVV10": 4.53, "r²SCAN": 4.49, "PBEsol": 4.89, "LDA": 4.93, "HSE06": 4.2}, "Hill_bulk_and_shear_moduli_GPa": {"r²SCAN+rVV10": [178, 81]}, "gap_eV": {"r²SCAN+rVV10": 3.96, "r²SCAN": 4.0, "PBEsol": 3.48, "LDA": 3.44, "HSE06": 5.07}, "lattice_constants_A": {"r²SCAN+rVV10": [5.341, 5.151, 5.225], "r²SCAN": [5.368, 5.171, 5.233], "PBEsol": [5.347, 5.157, 5.224], "LDA": [5.284, 5.106, 5.184], "HSE06": [5.375, 5.186, 5.231]}, "what_explains_them_in_r²SCAN+rVV10": {"angles_deg": [90.0, 90.0, 97.5], "volume_per_cation_site_A3": 35.63, "density_g_per_cm3": 9.532, "by_element": {"La": {"coordination": 6.8, "bond_A": 2.399, "bader_charge_e": 2.15, "mean_born_charge_e": 4.27, "shift_against_O_pm_per_MV_per_cm": 0.74}, "Hf": {"coordination": 6.4, "bond_A": 2.12, "bader_charge_e": 2.71, "mean_born_charge_e": 5.09, "shift_against_O_pm_per_MV_per_cm": 0.6}, "O": {"coordination": 3.2, "bond_A": 2.136, "bader_charge_e": -1.36, "mean_born_charge_e": -2.57}}, "largest_shear_stress_that_the_held_shape_leaves_GPa": 0.6, "vacancies'_and_guest_anions'_sites": [{"what": "anion vacancy", "bonded_sites": ["Hf", "Hf", "Hf"], "nearest_dopant_A": 4.3, "nearest_vacancy_A": 6.9}, {"what": "anion vacancy", "bonded_sites": ["Hf", "Hf", "La"], "nearest_dopant_A": 2.1, "nearest_vacancy_A": 6.9}], "effective_polar_frequency_per_cm": 297, "ions'_part_of_the_permittivity_33": {"linear": 15.0, "between fields of ±1 MV/cm": 15.0}}}}, "changes": {"from": "HfO2 with La on 12.5% of the cation sites and compensating vacancies on 3.12% of the O sites, stress-free", "the polar phase's mean static permittivity": {"r²SCAN+rVV10": 9.2, "r²SCAN": 4.7, "PBEsol": 3.2, "LDA": 2.9, "HSE06": 2.4, "methods_agree_on_the_sign": "yes", "note": "In at least one method the other case's polar cell is far from its pure phase."}, "the polar phase's e33, in C/m²": {"r²SCAN+rVV10": -3.13, "r²SCAN": -1.44, "PBEsol": -0.79, "LDA": -0.76, "HSE06": -0.88, "methods_agree_on_the_sign": "yes", "note": "In at least one method the other case's polar cell is far from its pure phase."}, "the polar phase's d33 with its plane clamped, in pm/V": {"r²SCAN+rVV10": -11.88, "r²SCAN": -4.29, "PBEsol": -2.36, "LDA": -2.24, "HSE06": -2.8, "methods_agree_on_the_sign": "yes", "note": "In at least one method the other case's polar cell is far from its pure phase."}, "the tetragonal phase's mean static permittivity": {"methods_agree_on_the_sign": "yes", "note": "In at least one method the other case's tetragonal cell is far from its pure phase and is closer to cubic than to tetragonal."}, "the monoclinic phase's mean static permittivity": {"r²SCAN+rVV10": 2.1, "r²SCAN": 2.4, "PBEsol": 2.0, "LDA": 2.1, "HSE06": 1.5, "methods_agree_on_the_sign": "yes"}}, "r²SCAN+rVV10_structure_of_the_polar_phase": {"cell_A": [[10.568, 0.0, 0.0], [0.0, 10.238, 0.0], [0.0, 0.0, 10.281]], "fractional_positions": {"La": "0.9982 0.9989 0.9871; 0.0117 0.7549 0.7472; 0.7515 0.0001 0.2416; 0.7471 0.5052 0.7470", "Hf": "0.9880 0.9987 0.4965; 0.0161 0.7581 0.2480; 0.9842 0.4879 0.0082; 0.9903 0.4983 0.4957; 0.0187 0.2643 0.7484; 0.0231 0.2653 0.2589; 0.7687 0.0034 0.7337; 0.7458 0.7465 0.0005; 0.7397 0.7661 0.4944; 0.7680 0.4935 0.2504; 0.7369 0.2603 0.9984; 0.7499 0.2679 0.4963; 0.4745 0.9942 0.0130; 0.4826 0.9886 0.4792; 0.4895 0.7316 0.7298; 0.5150 0.7406 0.2407; 0.4845 0.4821 0.0129; 0.4874 0.4846 0.5036; 0.4994 0.2573 0.7657; 0.5144 0.2578 0.2610; 0.2767 0.9888 0.7541; 0.2568 0.9928 0.2516; 0.2408 0.7507 0.0069; 0.2373 0.7648 0.4995; 0.2676 0.4872 0.7592; 0.2667 0.4938 0.2573; 0.2305 0.2590 0.0086; 0.2377 0.2584 0.5081", "O": "0.8289 0.8764 0.8714; 0.8771 0.8747 0.6119; 0.8745 0.8508 0.3758; 0.8830 0.8359 0.1218; 0.9122 0.5987 0.8596; 0.8440 0.6150 0.5656; 0.9416 0.5861 0.3160; 0.8165 0.5790 0.0784; 0.8727 0.3413 0.8809; 0.8937 0.3640 0.6198; 0.8685 0.3638 0.3751; 0.8898 0.3553 0.1324; 0.9322 0.0945 0.7854; 0.8160 0.1024 0.5637; 0.9320 0.1107 0.3360; 0.8222 0.1079 0.0626; 0.6252 0.9051 0.6205; 0.6009 0.8706 0.3698; 0.6245 0.8785 0.0845; 0.6521 0.7068 0.8307; 0.5943 0.6327 0.5820; 0.6892 0.6580 0.3224; 0.5791 0.6356 0.0853; 0.6018 0.3762 0.8866; 0.6197 0.3420 0.6214; 0.6230 0.3985 0.3770; 0.6364 0.3806 0.1337; 0.6655 0.1447 0.8253; 0.6253 0.1452 0.4016; 0.5758 0.1432 0.1031; 0.3995 0.8496 0.8740; 0.3824 0.8657 0.6188; 0.3595 0.8655 0.3757; 0.3853 0.8543 0.1297; 0.4404 0.5720 0.8332; 0.3461 0.6145 0.5992; 0.4340 0.5923 0.3388; 0.3322 0.5914 0.0890; 0.3609 0.3494 0.8822; 0.3852 0.3665 0.6336; 0.3712 0.3569 0.3831; 0.3845 0.3494 0.1333; 0.4287 0.0904 0.8401; 0.3628 0.1178 0.5872; 0.4209 0.0890 0.3128; 0.3157 0.0880 0.0749; 0.1605 0.8871 0.8729; 0.1455 0.9092 0.6138; 0.1127 0.8949 0.3729; 0.1442 0.8782 0.1319; 0.1981 0.6442 0.8407; 0.0940 0.6482 0.5626; 0.1905 0.6602 0.3234; 0.0762 0.6535 0.0735; 0.1162 0.3912 0.8816; 0.1418 0.3952 0.6303; 0.1251 0.3951 0.3819; 0.1409 0.4013 0.1319; 0.1774 0.1528 0.8338; 0.0797 0.1617 0.5753; 0.1850 0.1569 0.3397; 0.0840 0.1678 0.1006"}}, "notes_on_the_results": {"doubts": ["In r²SCAN, PBEsol, LDA and HSE06 the polar cell lies 27 to 30% of the way from the pure phase to the tetragonal phase, so its piezoelectric constants can be far from an undistorted one's.", "Of two searches for the stress-free polar phase, before any neutral vacancy was added, the less distorted cell was kept, which lay 24% of the way to another phase or variant. The other, at 34%, was 24 meV per formula unit lower in r²SCAN+rVV10.", "The methods disagree widely on the polar phase's e33, in C/m²: from -3.46 to -0.97.", "In every method the tetragonal cell has distorted with the cell's own period, and only 19 to 29% of the Hf and Zr that could have eight bonds keep them. That can halve its permittivity."]}, "run_times": ["one phase's search with PET-MAD, and its r²SCAN+rVV10 relaxations in our DFT code, 3 runs (94 atoms): 1,466 to 1,952 s each on 4 vCPUs (AMD EPYC).", "one phase's search with PET-MAD, and its r²SCAN+rVV10 relaxations in our DFT code, 3 runs (94 atoms): 6,516 to 8,498 s each on 8 vCPUs (AMD EPYC 9755).", "r²SCAN+rVV10 relaxations and responses to fields and strains, for 3 phases, in our DFT code (94 atoms): 3,456 s on 16 vCPUs (AMD EPYC).", "the phases relaxed again in r²SCAN, in our DFT code, with steps from PET-MAD (94 atoms): 281 s on 8 vCPUs (Intel Xeon).", "r²SCAN relaxations and responses to fields and strains, for 3 phases, in our DFT code (94 atoms): 1,930 s on 16 vCPUs (AMD EPYC).", "the phases relaxed again in PBEsol, in our DFT code, with steps from PET-MAD (94 atoms): 236 s on 8 vCPUs (Intel Xeon).", "PBEsol relaxations and responses to fields and strains, for 3 phases, in our DFT code (94 atoms): 1,435 s on 16 vCPUs (AMD EPYC).", "the phases relaxed again in LDA, in our DFT code, with steps from PET-MAD (94 atoms): 206 s on 8 vCPUs (Intel Xeon).", "LDA relaxations and responses to fields and strains, for 3 phases, in our DFT code (94 atoms): 1,387 s on 16 vCPUs (AMD EPYC).", "HSE06 relaxations and responses to fields and strains, for 3 phases, in our DFT code (94 atoms): 536 s on one H100."]}